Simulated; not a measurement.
{"material": "amorphous In₀.₉Hf₀.₁O₁.₅₅ on 4H-SiC", "family": "amorphous insulators on GaN and silicon carbide", "design": {"channel": "4H-SiC", "host": "In", "guest": "Hf", "share": 0.1, "nitrogen": 0}, "what": "one cell of amorphous In₀.₉Hf₀.₁O₁.₅₅", "formula": "Hf5In40O70", "method": "Quenched from the melt with the learned potential PET-MAD, which also gave the vibrations, and relaxed with its cell in r²SCAN (our DFT code). The gap with vibrations is from one snapshot, so its difference from the gap at rest is noisy. A gap is at Γ. It passes over one filled level for every 20 anions, and up to as many empty ones that are spread over fewer than ten atoms. The optical permittivity is from r²SCAN in VASP.", "check_against_measurements": {"summary": "Barriers for holes were compared with 18 photoemission values from three groups, mostly of simple oxides on GaN. A change of insulator within one group's values was 0.63 eV off, against 1.03 eV for predicting no change, but among the metal oxides alone it was hardly better than predicting no change. Barriers for electrons failed the same check (1.6 eV off, no better than no change), and oxynitrides, the interface's own dipole and the other properties are unchecked.", "properties": {"barrier for holes": {"bar": "missed, with an error in a change of 0.63 eV, where 0.5 was allowed and predicting no change gives 1.03", "least_change_taken_as_resolved": "0.65 eV"}}, "failed": {"barrier for electrons": "an error in a change of 1.63 eV, against a bar of 0.50 and 1.60 for predicting no change"}}, "known_limit": "Against 12 measured cases on GaN and SiC, ten of this method's conduction edges were within about 0.8 eV, as often high as low. MgO's was about 3 eV too low, and that of an oxide of Al and Ti 1.5 eV too high. So a change in the barrier for electrons between insulators was no better than predicting none.", "caveats": ["By our own rule, a cell is partly crystallised if its cations' strongest Bragg peak is over half a perfect crystal's. Glassy ones have 0.15 to 0.4 of it, and some lie between.", "The hybrid's gaps of these glasses can miss those of real films by about 2 eV either way. Silica's is 9.9 eV against a measured 8.9 (Afanas'ev and Stesmans, 2000), and MgO's barriers on GaN are 2.3 eV for holes and 0.1 for electrons, against a measured 1.2 and 2.8 (Supardan and colleagues, 2019)."], "quench_ps": 14.7, "partly_crystallised": false, "density_g_cm3": 6.964, "optical_permittivity_zz": 4.412, "gap_ev": {"r2scan": 1.552, "hse06": 2.52, "dielectric_dependent_pbe0": 3.03, "dielectric_dependent_pbe0_with_vibrations": 2.783}, "cations": {"Hf": {"anions_around": 6.0, "median_bond_angstrom": 2.09}, "In": {"anions_around": 5.425, "median_bond_angstrom": 2.149}}, "largest_force_left_ev_angstrom": 0.04, "structure_from_learned_potential": {"lattice_angstrom": [[11.626, 0.0, 0.0], [0.0, 11.626, 0.0], [0.0, 0.0, 11.626]], "sites_fractional": [["O", 0.5722, 0.4599, 0.8355], ["O", 0.541, 0.7131, 0.0071], ["O", 0.4841, 0.4389, 0.5969], ["O", 0.4936, 0.6723, 0.4722], ["In", 0.3335, 0.0085, 0.7647], ["O", 0.7559, 0.5777, 0.1005], ["O", 0.9082, 0.9339, 0.7669], ["In", 0.89, 0.9197, 0.3112], ["In", 0.9468, 0.1356, 0.0722], ["In", 0.7779, 0.0776, 0.7948], ["O", 0.9132, 0.1426, 0.8934], ["Hf", 0.4179, 0.5924, 0.6044], ["In", 0.0833, 0.5815, 0.2448], ["O", 0.0381, 0.1596, 0.4845], ["In", 0.6389, 0.086, 0.4918], ["O", 0.7004, 0.4641, 0.3093], ["In", 0.1525, 0.3255, 0.15], ["In", 0.6203, 0.3901, 0.4656], ["In", 0.8584, 0.8831, 0.6069], ["In", 0.531, 0.8643, 0.6911], ["O", 0.1539, 0.3929, 0.7982], ["O", 0.5163, 0.9478, 0.5252], ["O", 0.7284, 0.4786, 0.5977], ["O", 0.6868, 0.8269, 0.6087], ["In", 0.3745, 0.7594, 0.9374], ["In", 0.9729, 0.3194, 0.8333], ["O", 0.2646, 0.239, 0.305], ["O", 0.8416, 0.0153, 0.1609], ["O", 0.7836, 0.0664, 0.6078], ["O", 0.1087, 0.1842, 0.7617], ["O", 0.9814, 0.5126, 0.869], ["Hf", 0.2212, 0.2493, 0.9017], ["O", 0.9392, 0.5979, 0.3511], ["In", 0.1798, 0.4577, 0.6308], ["In", 0.5576, 0.018, 0.9731], ["O", 0.7512, 0.6331, 0.8238], ["In", 0.2017, 0.7721, 0.6896], ["In", 0.3054, 0.3865, 0.3929], ["O", 0.2512, 0.4003, 0.0035], ["O", 0.5539, 0.1585, 0.0931], ["O", 0.3001, 0.0253, 0.2358], ["O", 0.0208, 0.2109, 0.2227], ["O", 0.7495, 0.6637, 0.4444], ["O", 0.5974, 0.2448, 0.5772], ["In", 0.7879, 0.8705, 0.0578], ["In", 0.9243, 0.6799, 0.8081], ["O", 0.7812, 0.2336, 0.1406], ["O", 0.0687, 0.6111, 0.0651], ["O", 0.5203, 0.1072, 0.3352], ["O", 0.1622, 0.9554, 0.6992], ["O", 0.4405, 0.8417, 0.3176], ["In", 0.1326, 0.1111, 0.3256], ["In", 0.6688, 0.2896, 0.0117], ["In", 0.1752, 0.1368, 0.5954], ["O", 0.4802, 0.3793, 0.3421], ["In", 0.1626, 0.544, 0.9101], ["O", 0.0621, 0.2731, 0.9922], ["O", 0.2971, 0.5423, 0.4759], ["O", 0.1752, 0.7237, 0.3005], ["O", 0.8845, 0.3794, 0.4476], ["Hf", 0.5083, 0.7962, 0.1617], ["In", 0.6466, 0.578, 0.9531], ["O", 0.2337, 0.814, 0.0375], ["Hf", 0.8883, 0.5464, 0.5081], ["O", 0.0313, 0.5257, 0.5859], ["O", 0.5127, 0.0056, 0.7971], ["O", 0.1021, 0.7209, 0.8334], ["O", 0.8977, 0.7651, 0.9673], ["O", 0.6575, 0.2088, 0.848], ["O", 0.3354, 0.5914, 0.9182], ["O", 0.8614, 0.7772, 0.2051], ["O", 0.8593, 0.2888, 0.6979], ["O", 0.3582, 0.829, 0.7712], ["In", 0.8783, 0.217, 0.5327], ["In", 0.1311, 0.8553, 0.4158], ["In", 0.4298, 0.2745, 0.6535], ["In", 0.6815, 0.0863, 0.2302], ["O", 0.2211, 0.0173, 0.4571], ["O", 0.798, 0.3891, 0.9275], ["In", 0.8583, 0.3254, 0.2779], ["In", 0.6145, 0.8023, 0.4263], ["O", 0.8802, 0.6909, 0.6349], ["In", 0.338, 0.6862, 0.3649], ["O", 0.2608, 0.7839, 0.5203], ["In", 0.7041, 0.3647, 0.7538], ["O", 0.7178, 0.9515, 0.3769], ["O", 0.4227, 0.6355, 0.2092], ["O", 0.9661, 0.435, 0.1802], ["In", 0.4185, 0.4348, 0.9313], ["In", 0.0522, 0.0219, 0.8324], ["O", 0.4247, 0.9149, 0.0367], ["In", 0.0637, 0.7899, 0.0182], ["O", 0.0628, 0.9538, 0.2759], ["O", 0.717, 0.965, 0.9216], ["In", 0.403, 0.1749, 0.2032], ["O", 0.6321, 0.7172, 0.2559], ["O", 0.058, 0.9827, 0.0148], ["O", 0.527, 0.684, 0.7073], ["O", 0.377, 0.2886, 0.8266], ["In", 0.5387, 0.5037, 0.2257], ["O", 0.2609, 0.314, 0.5609], ["O", 0.2707, 0.5987, 0.697], ["O", 0.5505, 0.4278, 0.0621], ["In", 0.2457, 0.9922, 0.0688], ["In", 0.6962, 0.6493, 0.6545], ["Hf", 0.7835, 0.6353, 0.27], ["O", 0.2443, 0.069, 0.9006], ["O", 0.9608, 0.8694, 0.4687], ["O", 0.2724, 0.1924, 0.0733], ["In", 0.905, 0.5066, 0.0298], ["O", 0.2043, 0.4562, 0.2588], ["O", 0.3547, 0.1154, 0.6266], ["O", 0.7561, 0.1944, 0.3833], ["O", 0.6287, 0.9238, 0.138], ["In", 0.3879, 0.9906, 0.4015]]}, "structure_after_r2scan": {"lattice_angstrom": [[11.667, -0.035, 0.291], [-0.035, 11.682, 0.015], [0.291, 0.015, 11.562]], "sites_fractional": [["O", 0.5699, 0.4643, 0.8329], ["O", 0.544, 0.7065, 0.0088], ["O", 0.486, 0.4409, 0.5958], ["O", 0.487, 0.6812, 0.4786], ["In", 0.3353, 0.0092, 0.7648], ["O", 0.7572, 0.5789, 0.106], ["O", 0.911, 0.9498, 0.7573], ["In", 0.8918, 0.923, 0.3043], ["In", 0.9473, 0.1384, 0.0724], ["In", 0.782, 0.0861, 0.7928], ["O", 0.9122, 0.148, 0.8954], ["Hf", 0.4211, 0.593, 0.612], ["In", 0.0865, 0.5843, 0.2392], ["O", 0.0413, 0.163, 0.4899], ["In", 0.6372, 0.0851, 0.493], ["O", 0.704, 0.4636, 0.3111], ["In", 0.146, 0.3288, 0.1518], ["In", 0.6232, 0.3894, 0.4673], ["In", 0.8586, 0.8851, 0.6067], ["In", 0.532, 0.8631, 0.6921], ["O", 0.1607, 0.3929, 0.7958], ["O", 0.515, 0.9446, 0.5256], ["O", 0.7316, 0.4762, 0.6019], ["O", 0.689, 0.8278, 0.6086], ["In", 0.3792, 0.7585, 0.9383], ["In", 0.9834, 0.3164, 0.8254], ["O", 0.2655, 0.2388, 0.31], ["O", 0.8399, 0.0148, 0.1571], ["O", 0.7793, 0.0673, 0.6048], ["O", 0.1165, 0.1838, 0.7654], ["O", 0.9816, 0.5057, 0.8668], ["Hf", 0.2245, 0.2492, 0.905], ["O", 0.9398, 0.5981, 0.3497], ["In", 0.1813, 0.4614, 0.6265], ["In", 0.5565, 0.014, 0.9724], ["O", 0.7515, 0.6335, 0.8209], ["In", 0.2031, 0.777, 0.6898], ["In", 0.3066, 0.3879, 0.3904], ["O", 0.2482, 0.4036, 0.0033], ["O", 0.5515, 0.1539, 0.0925], ["O", 0.3007, 0.0248, 0.2337], ["O", 0.0166, 0.2085, 0.2264], ["O", 0.7453, 0.6592, 0.4489], ["O", 0.596, 0.2442, 0.5762], ["In", 0.7879, 0.8722, 0.0527], ["In", 0.9251, 0.6696, 0.8028], ["O", 0.7783, 0.2332, 0.1401], ["O", 0.0651, 0.6113, 0.0608], ["O", 0.5185, 0.1072, 0.3359], ["O", 0.1674, 0.9572, 0.7042], ["O", 0.4338, 0.8414, 0.3163], ["In", 0.1321, 0.1141, 0.327], ["In", 0.6654, 0.2863, 0.0162], ["In", 0.1795, 0.1388, 0.5942], ["O", 0.4833, 0.3783, 0.3458], ["In", 0.1651, 0.5448, 0.9033], ["O", 0.0605, 0.2754, 0.9919], ["O", 0.2989, 0.54, 0.4814], ["O", 0.1777, 0.7217, 0.2985], ["O", 0.8834, 0.3767, 0.4462], ["Hf", 0.5115, 0.7914, 0.1639], ["In", 0.6521, 0.5692, 0.9562], ["O", 0.2268, 0.8158, 0.0275], ["Hf", 0.8904, 0.5412, 0.5086], ["O", 0.0237, 0.5094, 0.5924], ["O", 0.5122, 0.0043, 0.7981], ["O", 0.0982, 0.7172, 0.8302], ["O", 0.8956, 0.7673, 0.9578], ["O", 0.6581, 0.211, 0.8507], ["O", 0.3367, 0.5932, 0.9169], ["O", 0.8671, 0.7784, 0.201], ["O", 0.8607, 0.2826, 0.7021], ["O", 0.3586, 0.8288, 0.7696], ["In", 0.8766, 0.2154, 0.5314], ["In", 0.1293, 0.8581, 0.4071], ["In", 0.4271, 0.2761, 0.6508], ["In", 0.6785, 0.083, 0.2297], ["O", 0.2188, 0.0177, 0.4561], ["O", 0.7808, 0.4042, 0.933], ["In", 0.8553, 0.3224, 0.2773], ["In", 0.6158, 0.8033, 0.4288], ["O", 0.8854, 0.6927, 0.6299], ["In", 0.3349, 0.6869, 0.3719], ["O", 0.2482, 0.7863, 0.5155], ["In", 0.7056, 0.3668, 0.758], ["O", 0.7173, 0.9523, 0.3742], ["O", 0.4283, 0.6312, 0.2175], ["O", 0.9682, 0.4312, 0.1786], ["In", 0.4187, 0.4376, 0.9353], ["In", 0.0509, 0.0238, 0.8338], ["O", 0.426, 0.9056, 0.0404], ["In", 0.058, 0.789, 0.0116], ["O", 0.0674, 0.9583, 0.2679], ["O", 0.7185, 0.9677, 0.9184], ["In", 0.3996, 0.1739, 0.2018], ["O", 0.6358, 0.7202, 0.2603], ["O", 0.0536, 0.9825, 0.0132], ["O", 0.5282, 0.6822, 0.7105], ["O", 0.3801, 0.291, 0.8273], ["In", 0.5455, 0.5021, 0.2287], ["O", 0.2634, 0.3135, 0.5611], ["O", 0.2667, 0.6021, 0.6986], ["O", 0.5468, 0.4239, 0.0655], ["In", 0.2401, 0.9884, 0.0727], ["In", 0.6985, 0.6497, 0.6533], ["Hf", 0.7864, 0.6383, 0.272], ["O", 0.2509, 0.0714, 0.907], ["O", 0.9576, 0.8732, 0.4607], ["O", 0.2665, 0.1974, 0.0775], ["In", 0.9047, 0.5006, 0.0319], ["O", 0.1971, 0.4537, 0.2656], ["O", 0.3574, 0.115, 0.6232], ["O", 0.7575, 0.1922, 0.3829], ["O", 0.6288, 0.922, 0.1379], ["In", 0.388, 0.9898, 0.4037]]}, "run_times": ["r²SCAN and HSE06 on the channel's crystal in our DFT code (8 atoms): 8 s on 16 vCPUs (Intel Xeon).", "melt, quench and vibrations of the glass with PET-MAD, 6 runs (115 atoms): 1,716 to 1,802 s each on 4 vCPUs (AMD EPYC).", "r²SCAN relaxation of the glass in our DFT code, 6 runs (115 atoms): 236 to 539 s each on 16 vCPUs (AMD EPYC, Intel Xeon).", "levels of the glass in our DFT code, once with HSE06 and twice with dielectric-dependent PBE0, 6 runs (115 atoms): 492 to 1,246 s each on 16 vCPUs (AMD EPYC, Intel Xeon).", "melt and quench of the insulator on the channel with PET-MAD, 10 runs (287 atoms): 749 to 1,466 s each on 16 vCPUs (AMD EPYC, Intel Xeon).", "r²SCAN relaxation of the stack in our DFT code, 10 runs (383 atoms): 252 to 558 s each on 16 vCPUs (AMD EPYC, Intel Xeon)."]}